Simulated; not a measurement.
{"formula": "La4IrPtI2", "space_group": "P2/m", "property": "Mössbauer parameters", "of": {"nucleus": "193Ir"}, "method": {"name": "r²SCAN+rVV10", "program": "dft", "known_error": "These runs use's own PAW data, which differ from the ground state's."}, "notes": ["Spin–orbit coupling is left out, which can move the gradients at and beside Ir, Pt and I. In our tests it moved some heavy elements' by next to nothing, and Bi's in Bi₂Se₃ by over half.", "Where the asymmetry is near 1, the signs and Vzz's axis say little."], "structure": {"cell": {"a": 7.352, "b": 4.282, "c": 8.509, "beta": 106.61}, "sites": [["La", "2m", 0.2617, 0, 0.8123], ["La", "2n", 0.2255, 0.5, 0.1878], ["Ir", "1a", 0, 0, 0], ["Pt", "1e", 0.5, 0.5, 0], ["I", "1f", 0, 0.5, 0.5], ["I", "1g", 0.5, 0, 0.5]], "relaxed_in": "r²SCAN+rVV10", "starting_structure": "a calculated one from the Alexandria database"}, "values": {"sites": {"Ir": {"isomer_shift_mm_per_s": 3.77, "quadrupole_splitting_mm_per_s": -2.64, "Vzz_1e21_V_per_m2": -15.3, "asymmetry": 0.85, "Vzz_axis": "at 75° to its shortest bond (to La)"}}}, "ground_state": {"method": "r²SCAN+rVV10", "program": "dft", "energy_above_hull_meV_per_atom": 0, "magnetic_order": "none"}, "notes_on_the_results": {"notes": ["The parameters are for atoms at rest. Velocities are for the γ ray of 73 keV. The splitting has the sign of eQVzz, for the ground level's tabulated quadrupole moment Q of +751 mb (Stone, IAEA, INDC(NDS)-0833, 2021).", "By Löwdin's projections in the DFT code, Ir's d orbitals hold 8.07 electrons, and dxy + dx²−y² − (dxz + dyz)/2 − dz² is −0.03, with z along the axis of Vzz. These counts move charge from anions to cations, so they compare only between sites with like neighbours, and to about 0.03 electron. A positive imbalance makes Vzz more positive, but uneven p orbitals, which aren't counted, often outweigh it.", "The isomer shift is against Ir metal, from the density at the nucleus by a straight line that is fitted to the measured shifts of 7 sites. So few sites make the known error itself unsure, and five of them are complex ions, which we calculated in salts of our own choice."]}, "run_times": {"this_property": ["r²SCAN+rVV10 single point with electric field gradients (8 atoms, 1,560 k-points): 1.9 min on 16 vCPUs (Intel Xeon).", "r²SCAN+rVV10 single point with electric field gradients on a coarser k-mesh as a check (8 atoms, 756 k-points): 48 s on 4 vCPUs (AMD EPYC).", "r²SCAN+rVV10 single point (8 atoms, 336 k-points): 29 s on 16 vCPUs (Intel Xeon).", "Together these used 42 vCPU-minutes."]}}